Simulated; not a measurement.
{"material": "amorphous Zr₅₁Ti₃₉Hf₁₀ oxide", "nominal_atomic_percent": {"Hf": 3.33, "O": 66.67, "Ti": 13.0, "Zr": 17.0}, "how_its_cells_were_made": "The learned potential PET-MAD-S 1.6 cooled 6 melts of about 100 atoms (starting temperature 3600 to 4000 K) at 78 to 88 K/ps, with its pressure corrected to DFT's, to 45% of their starting temperature, and then to 300 K in a few ps. VASP, in r²SCAN+rVV10 without spin, then relaxed each glass's atoms and volume at 0 K. Springs kept the hot anions from pairing. So fast a quench leaves more disorder than a real glass has, and the composition may really crystallise or unmix.", "cells": 6, "density": {"method": "The volume that VASP's r²SCAN+rVV10 gave after the learned potential's quench.", "known_error": "It was 4% from the measured density (root mean square) in 45 oxide glasses and dense films.", "g_per_cm3": 5.35}, "thermal_conductivity": {"method": "Calculated by the harmonic theory of Allen and Feldman, in r²SCAN+rVV10 without spin, by our plane-wave PAW DFT code. That relaxed each cell's atoms again at its volume, to 0.003 eV/Å, and found its force constants by perturbation theory, at 500 eV and Γ. They were interpolated to 4×4×4 wavevectors, with the long-ranged forces of the Born charges. A mode's diffusivity sums its couplings to the others by the heat flux, and we gave that sum's delta function a Gaussian's standard deviation of 1.2 meV, which is four spacings of the lower half of the modes. The modes have Bose–Einstein statistics, and the structure is frozen at every temperature. Anharmonicity, the long free paths of sound waves, any electrons' heat and a film's interfaces are left out.", "known_error": "It usually reads low, and it failed its check on films. For about 55 bulk oxide glasses at room temperature, it gave a median 0.8 of the measured value, and 0.65 to 1.1 for eight in ten. About a quarter of those were measured as diffusivities, which we multiplied by our own heat capacities. For 19 oxide and nitride films the median was 0.8 too, but that range was 0.5 to 1.6, and it predicted the changes between one laboratory's films no better than assuming none. In–Zn and In–Ga–Zn oxides read 0.45 to 0.75, and no oxide of Hf or Zr could be checked. Other temperatures are nearly unchecked, and the cold values can be much lower still, as Si₃N₄'s was at 100 K.", "numerical_tests": "In tests on three to fourteen oxide cells each, other k-points, a higher cutoff or HSE06 moved the value at 300 K by under 2%. Twice the atoms moved Al₂O₃'s by 2%, and SiO₂'s by −1 ± 8%. VASP's force constants, with our own sum, agreed within 3% in two cells.", "cautions": ["Some of these results are doubtful; see the notes after them."], "at_300_k_w_per_m_k": 1.03, "its_standard_error_over_the_cells": 0.01, "by_cell_at_300_k_w_per_m_k": {"1": 1.02, "2": 1.02, "3": 1.02, "4": 1.09, "5": 0.999, "6": 1.06}, "thermal_diffusivity_at_300_k_mm2_per_s": 0.4, "by_temperature_w_per_m_k": {"100 K": 0.466, "150 K": 0.681, "200 K": 0.839, "250 K": 0.952, "300 K": 1.03, "400 K": 1.13, "500 K": 1.19, "600 K": 1.22}, "notes_on_the_results": {"cautions": ["In cell 1, some interpolated modes away from Γ are imaginary, and are left out."]}}, "minimum_thermal_conductivity": {"method": "Cahill and Pohl's formula, for comparison, with the speeds of sound from Voigt's averages of VASP's r²SCAN+rVV10 elastic constants. For those a learned potential proposed how the ions follow a strain.", "known_error": "For about 75 oxides and nitrides, the value at 300 K was a median 1.0 times the measured one, and 0.7 to 1.6 for eight in ten. Such cells' Young's moduli average about a fifth under the measured ones, so the speeds are probably a tenth low.", "longitudinal_and_transverse_speeds_km_per_s": [6.07, 3.19], "at_300_k_w_per_m_k": 1.1, "at_high_temperature_w_per_m_k": 1.3}, "thermodynamics": {"method": "Our harmonic sums over the same r²SCAN+rVV10 modes of our DFT code, at constant volume.", "known_error": "They weren't checked against measurements. They leave out anharmonicity, expansion, the glass transition and the configurational entropy.", "heat_capacity_j_per_g_k": {"100 K": 0.179, "150 K": 0.287, "200 K": 0.373, "250 K": 0.437, "300 K": 0.483, "400 K": 0.543, "500 K": 0.577, "600 K": 0.597}, "vibrational_entropy_at_300_k_j_per_k_and_mole_of_atoms": 18.0, "zero_point_energy_mev_per_atom": 71.3}, "vibrations": {"method": "Our sums over the same harmonic r²SCAN+rVV10 modes and Allen–Feldman diffusivities of our DFT code, with the cells pooled. A participation ratio is 1 where all atoms share a mode's energy equally.", "known_error": "They weren't checked against measurements. In four cells of various glasses, VASP's wavenumbers agreed within about 5 cm⁻¹ (root mean square). So small a cell describes the lowest band poorly, and overstates a localised mode's participation ratio.", "columns": ["per cent of the modes", "their mean diffusivity in mm²/s", "per cent of the conductivity at 300 K", "their mean participation ratio at Γ", "per cent of the infrared intensity at Γ, by the Born charges of every cell"], "by_wavenumber_per_cm": {"0 to 50": [0.9, 1.317, 4.0, 0.15, 0.1], "50 to 100": [5.0, 0.617, 10.2, 0.24, 0.8], "100 to 150": [8.0, 0.493, 12.9, 0.3, 1.7], "150 to 200": [8.5, 0.455, 12.2, 0.38, 3.2], "200 to 250": [8.8, 0.422, 11.3, 0.44, 5.9], "250 to 300": [8.7, 0.374, 9.5, 0.45, 9.4], "300 to 350": [8.5, 0.347, 8.1, 0.45, 13.0], "350 to 400": [8.0, 0.33, 6.8, 0.43, 13.7], "400 to 450": [7.8, 0.34, 6.3, 0.42, 13.1], "450 to 500": [7.4, 0.322, 5.3, 0.39, 11.1], "500 to 550": [6.6, 0.307, 4.1, 0.37, 7.4], "550 to 600": [5.7, 0.283, 3.0, 0.32, 6.7], "600 to 650": [4.2, 0.28, 2.0, 0.31, 4.5], "650 to 700": [2.9, 0.282, 1.2, 0.29, 2.4], "700 to 750": [3.4, 0.31, 1.4, 0.3, 2.2], "750 to 800": [2.6, 0.274, 0.9, 0.23, 1.7], "800 to 850": [1.9, 0.222, 0.5, 0.14, 1.5], "850 to 900": [0.8, 0.217, 0.2, 0.07, 1.1], "900 to 950": [0.4, 0.145, 0.0, 0.04, 0.4], "950 to 1000": [0.1, 0.142, 0.0, 0.02, 0.2]}}, "dielectric_response": {"method": "Perturbation theory in r²SCAN+rVV10 by our DFT code, on a shifted 2×2×2 mesh, with the ions' part from the harmonic modes at Γ. One soft mode can dominate that part in a cell, so these are medians over every cell.", "known_error": "These weren't themselves checked against measurements. In 356 oxide cells both constants were a median 2% above those of a method in VASP, whose static constant erred by about 25% against measured oxides. That one was 1.6 to 1.8 times too high for five of nine films with much La or Zr, and only 0.4 to 0.6 of the four highest measured constants, those of Nb₂O₅, SrTa₂O₆, LaLuO₃ and a bismuth borate.", "electronic_dielectric_constant": 5.04, "static_dielectric_constant": 25.9, "mean_born_charges_e": {"Hf": 5.14, "O": -2.59, "Ti": 4.97, "Zr": 5.36}}, "run_times": ["r²SCAN+rVV10 relaxation, perturbation theory with a field and Allen–Feldman sums in our DFT code, 6 runs (99 to 102 atoms): 656 to 693 s each on 16 vCPUs (AMD EPYC)."]}